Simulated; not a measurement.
{"formula": "Ca3(PO4)2", "space_group": "R-3m", "property": "point defect", "of": {"defect": "F on O's site", "site": ["O", "6c", 0, 0, 0.3233]}, "method": {"name": "DD-RSH-CAM supercell at one k-point, with the atoms held where r²SCAN left them after a search in PBEsol, and corrected for its size", "program": "VASP 6.6.1, with our DFT code for the band gap and the permittivities, and pydefect 0.10.1 for the correction", "known_error": "Seventeen donors' levels were 0.19 eV from measured ones on average, but the six deeper than 0.1 eV were 0.4 off and the worst 1.7."}, "notes": ["Only the nearest neighbours are listed, so longer bonds may be left out.", "In our tests on nine oxides of Zn, Cd or main-group metals, DD-RSH-CAM's gap was always wider than the measured one, by 0.7 eV on average. So this gap may be too wide, and levels may lie nearer one edge or both than is given.", "The remaining notes are on the crystal's structure and ground state.", "The measured crystal that matches it was made under high pressure, and may be only metastable at normal pressure.", "A real form can lie above another if it is made at high pressure or temperature. DFT can also misrank two forms, as r²SCAN puts rutile above anatase, and hcp Co above bcc.", "The gap in r²SCAN is typically 20 to 30% too narrow, by our tests."], "caution": "Some of these results are doubtful; see the notes after them.", "values": {"host_band_gap_eV": 9.54, "stable_charges": [1, -1], "transition_levels": [{"charges": "+1/-1", "above_valence_band_eV": 6.6, "below_conduction_band_eV": 2.95}]}, "structure": {"cell": {"a": 5.245, "c": 18.638}, "sites": [["Ca", "3a", 0, 0, 0], ["Ca", "6c", 0, 0, 0.2032], ["P", "6c", 0, 0, 0.4051], ["O", "6c", 0, 0, 0.3233], ["O", "18h", 0.1602, 0.8398, 0.567]], "relaxed_in": "r²SCAN", "starting_structure": "a measured one from the Crystallography Open Database"}, "ground_state": {"method": "r²SCAN", "program": "our DFT code", "energy_above_hull_meV_per_atom": 15, "magnetic_order": "none"}, "notes_on_the_results": {"notes": ["Charges from +1 to −1 were calculated, in a supercell of 78 atoms whose images lie 10.1 Å apart. There, at one mean-value k-point, away from Γ, VASP relaxed ten defect structures with PBEsol, and then, with r²SCAN, the best at each charge that the defect held. A relaxation stops, often at its first step in the second functional, once it is predicted to gain under 4 meV more in the first or 8 meV in the second, and that gain is counted. One that runs out of steps may have up to 50 meV left. The size correction (after Kumagai and Oba) uses a static permittivity of 9 to 35 by axis. Of two sites it is on the one that is lowest at a charge of +1, by 0.16 eV in PBEsol. Its other charges were started only there, and on another site its levels may differ.", "VASP then ran DD-RSH-CAM on three of the defect's structures and on the perfect cell, with the atoms held. Those are the states that were stable in r²SCAN or might become so, and the hybrid hasn't tested any other charge. The valence-band top is the perfect cell's highest level, moved by r²SCAN's step from its k-point to the true top, and the gap of 9.5 eV is DD-RSH-CAM's by our DFT code. DD-RSH-CAM's share of exact exchange falls from 100% at short range to 33% at long range, which is the inverse of the crystal's electronic permittivity, and is half way between at 0.3 Å.", "As the Fermi level rises through the gap, the defect's charge goes from +1 to −1. (+1/−1) lies 6.60 eV above the valence-band top and 2.95 eV below the conduction-band bottom. It takes more than one electron at once (negative U), and there the charge 0 lies 0.90 eV higher.", "Counting from the valence-band top, the study from r²SCAN's energies, in HSE06's gap of 7.5 eV, has (+1/−1) at 5.01 eV. That puts (+1/−1) 2.48 eV below HSE06's conduction-band bottom.", "At a charge of +1, it has 1 P at 1.62 Å and 1 Ca at 2.39 Å, where O had 1 P at 1.52 Å and 1 Ca at 2.24 Å. At a charge of −1, it has 2 Ca at 2.10 to 2.18 Å, 1 O at 2.39 Å and 2 P at 2.47 to 2.55 Å, where O had 1 P at 1.52 Å and 1 Ca at 2.24 Å, and lies 1.2 Å off the site.", "At a charge of +1, DD-RSH-CAM leaves a force of 1.1 eV/Å, net of any in the perfect cell, on an atom, so that state might gain up to some tenths of an eV by relaxing.", "The remaining notes are on the crystal's structure and ground state.", "The crystal lies 15 meV per atom above another structure of this formula, one from the Materials Project in space group R3."]}, "run_times": {"this_property": ["Our DFT code, r²SCAN DFPT permittivity and Born charges with their ground state (13 atoms, 108 k-points, further k-points of its own for the field's response): 10 s on 16 vCPUs (AMD EPYC).", "Our DFT code, RPA@r²SCAN dielectric matrix at one q-point with its ground state (13 atoms, 4 k-points, 1,328 empty bands, 150 eV screening cutoff): 24 s on 16 vCPUs (AMD EPYC).", "Our DFT code, DD-RSH-CAM single point (13 atoms, 36 k-points): 17 s on 16 vCPUs (AMD EPYC).", "Our DFT code, DD-RSH-CAM's screened stand-in single point with band energies (13 atoms, 36 k-points, bands at 1 k-point): 22 s on 16 vCPUs (Intel Xeon).", "Our DFT code, r²SCAN single point (13 atoms, 108 k-points): 6 s on 4 vCPUs (Intel Xeon).", "Our DFT code, HSE06 single point with band energies (13 atoms, 36 k-points, bands at 1 k-point): 14 s on 16 vCPUs (AMD EPYC).", "Our DFT code, r²SCAN single point with band energies (13 atoms, 196 k-points, bands at 4 k-points): 7 s on 4 vCPUs (Intel Xeon).", "Our DFT code, r²SCAN DFPT Γ-point phonons, permittivity and Born charges with their ground state (13 atoms, 108 k-points, further k-points of its own for the field's response): 18 s on 16 vCPUs (AMD EPYC).", "pydefect, finite-size charge corrections, 11 runs: 2 to 4 s each on 4 vCPUs, summing to 28 s.", "Its runs, timed or not, include those on the perfect crystal, and the semilocal search for the defect's structures."]}}